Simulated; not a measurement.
{"molecule": "Pt(OH)", "what": "The cross section and rate for the ionisation of hydroxoplatinum by electrons, with its polarisability, in the gas", "formula": "HOPt", "ligands": {"OH": "hydroxo"}, "about": "Each species is calculated as one molecule in vacuum, in its lowest form found. Molecules are chosen to fill series, and some have never been made.", "series": ["The ions of M(OH), in the gas", "The ions of PtX, in the gas"], "method": {"structure": "The lowest form found of the neutral, a doublet, from starts that the learned potential OrbMol-v2 proposed. It was relaxed in ωB97X-D3(BJ), in PySCF.", "cross_section": "The binary-encounter-Bethe (BEB) model of Kim and Rudd (Phys. Rev. A 50, 3954), a formula with no fitted constant, on the binding and kinetic energies of Hartree–Fock orbitals from PySCF 2.15.1. Those are in def2-TZVP. The level with the largest share (84%) of the orbital that ωB97X-D3(BJ)'s ion lacks is moved to ωB97M-V's vertical ionisation energy, as is any that lies above that, and the others keep Hartree–Fock's energies, which are often too deep. The rates depend strongly on those levels, so they're rougher than the peak. It's the total over all the ions that a collision gives, but leaves out excitation followed by autoionisation. Orbitals of like energies are listed together. Atoms beyond Ne have that basis uncontracted, and SBKJC core potentials, after Huo and Kim (Chem. Phys. Lett. 319, 576). Ionisation from those cores is left out.", "on_G₀W₀'s_levels": "The same sum, on ωB97X-D3(BJ)'s orbitals in that basis, with their binding energies from PySCF's G₀W₀ (density-fitted, by analytic continuation), and with no level moved. Each estimates a band of the photoelectron spectrum, without spin–orbit coupling, though beyond about 20 eV a real band often breaks up into satellites. Levels that DFT puts deeper than 40 eV only keep DFT's energies, and are marked so. A level's make-up is Löwdin's, in the free atoms' orbitals. Each spin has levels of its own, which only roughly stand for the ion's multiplets.", "dipole_and_polarisability": "ωB97M-V without its VV10 term, in PySCF, with all electrons in x2c-TZVPPall and diffuse functions. The polarisability is the electronic part alone, from the dipole in small static fields."}, "checks_against_measurements": ["On 1 measured peak cross section of a transition metal's compound, BEB on Hartree–Fock's levels is off by 0.30 Å² (2.0%), but that is too few to judge. BEB on G₀W₀'s levels is off by 9.7%.", "The rates, and the cross sections away from the peak, aren't checked.", "On 23 measured first photoelectron bands of transition metals' compounds (mostly closed shells), G₀W₀ is off by a mean of 0.25 eV (2.6%) and at most 0.7 eV, which passes the limit of 5% that was set beforehand. Their deeper levels aren't checked.", "On 16 measured polarisabilities (of hydrides, halides, three metallocenes and OsO4), ωB97M-V is off by a mean of 0.31 Å³ (3.6%), which passes the limit of 6% that was set beforehand, as do its trends. It had no case like this one, so this counts as unchecked."], "vertical_ionisation_energy_eV": {"ωB97M-V": 9.14, "PBE0-D3(BJ)": 9.22, "r²SCAN-D4": 9.38, "B2GP-PLYP-D3(BJ)": 9.38, "CCSD(T)": 9.38}, "Hartree–Fock_orbitals_[binding_eV,kinetic_eV,electrons]": [[9.1, 40.0, 1, "moved to the ionisation energy"], [9.9, 52.4, 1], [10.9, 65.0, 1], [11.3, 62.9, 2], [11.8, 68.0, 2], [12.1, 64.1, 2], [12.4, 54.5, 1], [14.4, 59.9, 1], [15.1, 60.6, 1], [15.5, 59.4, 1], [17.5, 52.1, 1], [17.9, 53.1, 1], [34.7, 73.7, 2], [69.6, 63.9, 3], [71.6, 63.7, 2], [72.9, 63.8, 1], [120.7, 48.9, 2], [558.8, 794.5, 2]], "BEB_cross_section_Å²": {"10 eV": 0.0646, "12 eV": 0.405, "15 eV": 1.46, "20 eV": 3.23, "30 eV": 5.6, "50 eV": 7.53, "70 eV": 8.03, "100 eV": 7.98, "200 eV": 6.62, "500 eV": 4.06, "1000 eV": 2.51}, "its_peak": {"eV": 81, "Å²": 8.07}, "BEB_rate_coefficient_for_Maxwellian_electrons_m³_per_s": {"kT = 2 eV": {"value": 2.4e-16, "with_the_methods'_highest_and_lowest_ionisation_energies": [2.3e-16, 2.4e-16]}, "kT = 3 eV": {"value": 1.9e-15, "with_the_methods'_highest_and_lowest_ionisation_energies": [1.8e-15, 1.9e-15]}, "kT = 5 eV": {"value": 1.2e-14, "with_the_methods'_highest_and_lowest_ionisation_energies": [1.2e-14, 1.2e-14]}, "kT = 10 eV": {"value": 5.8e-14, "with_the_methods'_highest_and_lowest_ionisation_energies": [5.7e-14, 5.8e-14]}}, "on_G₀W₀'s_levels": {"G₀W₀_levels_[binding_eV,kinetic_eV,electrons,make-up]": [[8.8, 48.4, 1, "51% Pt 5d, 30% Pt 6s"], [9.2, 45.5, 1, "49% Pt 5d, 35% Pt 6s"], [9.4, 62.1, 2, "96% Pt 5d"], [9.8, 66.1, 2, "74% Pt 5d, 22% O 2p"], [10.0, 63.3, 3, "94% Pt 5d"], [11.8, 55.6, 1, "74% O 2p, 25% Pt 5d"], [13.2, 59.8, 2, "63% O 2p, 33% Pt 5d"], [13.5, 61.1, 1, "64% O 2p, 31% Pt 5d"], [16.6, 54.6, 2, "67% O 2p"], [30.4, 74.8, 2, "76% O 2s"], [62.6, 64.4, 5, "100% Pt 5p", "DFT's"], [64.1, 64.2, 1, "99% Pt 5p", "DFT's"], [108.7, 50.2, 2, "100% Pt 5s", "DFT's"], [523.4, 793.9, 2, "100% O 1s", "DFT's"]], "BEB_cross_section_Å²": {"10 eV": 0.2, "12 eV": 1.1, "15 eV": 2.56, "20 eV": 4.7, "30 eV": 7.33, "50 eV": 9.37, "70 eV": 9.81, "100 eV": 9.61, "200 eV": 7.84, "500 eV": 4.74, "1000 eV": 2.91}, "its_peak": {"eV": 75, "Å²": 9.82}, "BEB_rate_coefficient_for_Maxwellian_electrons_m³_per_s": {"kT = 2 eV": 5e-16, "kT = 3 eV": 3.4e-15, "kT = 5 eV": 1.8e-14, "kT = 10 eV": 7.9e-14}, "agreement": "Its first level, at 8.85 eV, is 3% below ωB97M-V's vertical ionisation energy without its spin–orbit shift. Its peak is 22% above that on Hartree–Fock's levels, and its rate at kT = 3 eV is 78% above theirs."}, "in_ωB97M-V": {"dipole_moment_D": 2.37, "mean_polarisability_Å³": "It has no value, since the dipole didn't change linearly with the field."}, "atoms_in_ωB97X-D3(BJ)_Å": "Pt 0.000 0.000 0.000; O -0.899 1.011 -1.298; H -0.262 1.610 -1.710", "run_times": ["ωB97X-D3(BJ) relaxations of a neutral species, with its vibrations, and its single points in four functionals and with spin–orbit coupling, and its ions at that structure, its Hartree–Fock orbitals and its dipole in small fields, in PySCF (3 atoms): 431 s on 4 vCPUs (AMD EPYC).", "ωB97X-D3(BJ) single points of a neutral and its cation, with the neutral's Hartree–Fock orbitals and G0W0 levels, in PySCF (3 atoms): 23 s on 4 vCPUs (AMD EPYC)."]}